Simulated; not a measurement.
{"formula": "MgNb2O4", "space_group": "Pbcm", "property": "dielectric response", "method": {"name": "r²SCAN perturbation theory, at 0 K", "program": "dft", "known_error": "In our tests against measurements, in r²SCAN, electronic permittivities over 5, in transition metals' compounds, were typically 16% too high (12 crystals), and static ones under 20 in those compounds were 13% off (10, mostly measured at room temperature)."}, "notes": ["In our tests on crystals that have gaps under 1.5 eV and no Pb or Bi, the electronic permittivity was up to 40% off.", "The indices and the reflectance, at normal incidence, hold well below the gap and above the vibrations, and the polarisability is by Clausius and Mossotti's relation. A single permittivity is a mean over directions, and the single index and the reflectance follow from the mean electronic permittivity. The principal indices are listed lowest first, and the birefringence is their spread.", "Tensors have x along a and y in the plane of a and b, and a Born tensor is that of the atom at its site's listed position, with a row for each direction of the field. An element's sites are numbered in the structure's order.", "The listed frequencies are harmonic, at Γ and transverse, with each degenerate set given once, and a negative one is imaginary. Stability away from Γ wasn't calculated.", "The remaining notes are on the crystal's structure and ground state.", "The crystal lies 37 meV per atom above another structure of this formula, one from our own calculations in space group Pnnm.", "The gap in r²SCAN is typically 20 to 30% too narrow, by our tests."], "caution": "Some of these results are doubtful; see the notes after them.", "values": {"static_permittivity": 13.1, "electronic_permittivity": 8.02, "ionic_permittivity": 5.04, "refractive_index": 2.83, "principal_refractive_indices": [1.893, 3.194, 3.204], "birefringence": 1.311, "reflectance_below_the_gap": 0.229, "electronic_polarisability_Å3_per_formula_unit": 13.3, "static_permittivity_tensor": [[14.3, 0, 0], [0, 7.34, 0], [0, 0, 17.5]], "electronic_permittivity_tensor": [[10.3, 0, 0], [0, 3.58, 0], [0, 0, 10.2]], "born_charges_e": [{"site": "Mg", "mean": 2.45, "tensor": [[1.96, 0.01, 0], [0.01, 3.39, 0], [0, 0, 2.01]]}, {"site": "Nb1", "mean": 2.2, "tensor": [[2.52, 0, 0], [0, 1.38, -0.03], [0, -0.05, 2.7]]}, {"site": "Nb2", "mean": 2.4, "tensor": [[2.97, 0.23, 0], [0.08, 1.44, 0], [0, 0, 2.77]]}, {"site": "O1", "mean": -1.68, "tensor": [[-1.92, 0.3, 0], [0.15, -1.39, 0], [0, 0, -1.72]]}, {"site": "O2", "mean": -1.75, "tensor": [[-2.07, -0.2, 0], [-0.17, -1.41, 0], [0, 0, -1.76]]}, {"site": "O3", "mean": -1.81, "tensor": [[-1.73, -0.03, 0.09], [0.01, -1.7, 0.05], [0.13, 0.04, -2.0]]}], "infrared_active_frequencies_cm-1": [138, 198, 221, 230, 254, 256, 258, 287, 356, 365, 366, 413, 418, 428, 435, 453, 455, 459, 466, 474, 482, 483, 487, 494, 523, 530, 534, 578, 607, 642, 670], "permittivity_that_each_adds": [1.29, 0.0, 0.24, 0.06, 0.0, 0.0, 0.01, 0.0, 0.5, 0.01, 0.44, 0.0, 0.28, 0.0, 0.0, 0.0, 0.95, 0.69, 0.12, 0.03, 0.01, 0.01, 0.07, 0.0, 0.06, 0.0, 0.05, 0.0, 0.0, 0.23, 0.0], "other_optical_frequencies_cm-1": [-18, 44, 138, 157, 198, 212, 214, 227, 237, 248, 261, 265, 282, 283, 292, 323, 339, 342, 350, 367, 378, 403, 409, 418, 424, 427, 430, 431, 445, 447, 448, 458, 461, 470, 472, 479, 480, 484, 489, 490, 512, 518, 525, 545, 549, 559, 564, 587, 662, 728], "highest_polar_longitudinal_frequency_cm-1": 725}, "structure": {"cell": {"a": 4.997, "b": 11.007, "c": 5.773}, "sites": [["Mg", "4d", 0.1876, 0.0034, 0.25], ["Nb", "4c", 0.344, 0.25, 0], ["Nb", "4d", 0.1603, 0.7443, 0.25], ["O", "4d", 0.477, 0.866, 0.25], ["O", "4d", 0.4948, 0.1298, 0.25], ["O", "8e", 0.0082, 0.1267, 0.5032]], "relaxed_in": "r²SCAN", "starting_structure": "a guess, made by putting other elements into another crystal's structure, and relaxing or resizing it with learned potentials"}, "ground_state": {"method": "r²SCAN", "program": "dft", "energy_above_hull_meV_per_atom": 37, "magnetic_order": "none"}, "notes_on_the_results": {"notes": ["The k-mesh may be coarse for the vibrations. It wasn't refined further, since a small error in their forces would change the static permittivity by under 4%.", "Of the 5.04 that the ions add to the mean permittivity, 1.29 comes from the vibration at 138 cm⁻¹ (kinetic energy 83% Mg and 14% Nb), 0.95 from that at 455 cm⁻¹ (80% O and 18% Nb) and 0.69 from that at 459 cm⁻¹ (80% O and 20% Nb).", "The lowest optical vibration's kinetic energy is 74% Nb and 25% O, and the highest one's 80% O and 20% Nb.", "The lowest frequency is too near zero to tell whether the crystal would distort, since for such a vibration a real one under 20 cm⁻¹ can't be told from an imaginary one.", "By site, the lowest vibration's kinetic energy is 38% Nb2, 36% Nb1 and 13% O3.", "The structure's symmetry forbids piezoelectricity."]}, "run_times": {"this_property": ["r²SCAN DFPT Γ-point phonons, permittivity and Born charges with their ground state (28 atoms, 48 k-points, further k-points of its own for the field's response): 1.9 min on 16 vCPUs (AMD EPYC)."]}}